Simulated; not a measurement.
{"formula": "MoTe2", "space_group": "P6_3/mmc", "property": "a dopant's or impurity's charge states, levels and formation energy", "of": {"defect": "interstitial Mg"}, "series": ["Guests between the atoms in MoTe2 (P6_3/mmc)", "Mg between the atoms in different crystals"], "results": {"r²SCAN+rVV10": {"method": {"name": "r²SCAN+rVV10 supercell at one k-point, searched from several starting structures in PBEsol, corrected for its size, and set against HSE06's band edges, with the energies of the states that are stable or nearly so from a larger supercell of 114 atoms at four k-points", "program": "VASP 6.6.1 for the supercells and the alignment of the band edges, and our DFT code for the host's permittivities, gap in HSE06 and competing phases, with our own scripts for the search, the relaxations and the size correction", "known_error": "As it's run here, against 10 measured levels of interstitials (all in Si or Ge), this method was 0.08 eV off on average, or 7% of the gap (18% at worst), where guessing mid-gap is 27% off. Any that it didn't find in the gap (2) count as at its edge. That passed our mark. The tests of the method as it's run here weren't blind: the calculation, and our rules for which values count, were refined after results on those cases had been seen, though nothing was fitted to them. Formation energies were checked only for 8 interstitial 3d metals in Si, and were 0.43 eV (16%) from measured ones on average, and mostly too low.", "formation_energies": "They are VASP's, all lowered by 0.05 eV, which is our DFT code's difference from it on single points at a charge of +2, each with its own elements. That is because VASP's PAW files here are lighter."}, "values": {"host_band_gap_in_HSE06_eV": 1.19, "stable_charges": [2, 1, 0], "further_charges_may_be_stable": true, "transition_levels": [{"charges": "+2/+1", "above_valence_band_eV": 0.94, "below_conduction_band_eV": 0.25}, {"charges": "+1/0", "above_valence_band_eV": null, "below_conduction_band_eV": null}], "formation_energy_with_fermi_level_at_valence_band_top_eV": {"+2": 0.96, "+1": 1.9, "0": 3.03}, "formation_energy_with_fermi_level_in_mid_gap_eV": 2.15, "growth_for_these_energies": {"favours_the_defect": "most", "chemical_potentials_from_elements_at_0_K_eV": {"Mg": -1.7}, "in_equilibrium_with": ["solid Mo₃Te₄ from the Materials Project", "solid MgTe from the Materials Project"]}, "unpaired_electrons": {"+2": 0, "+1": 1, "0": 0}}, "bader_charges": {"method": "Bader's partition of r²SCAN+rVV10's density in our DFT code, on VASP's structures and spins, in units of e. They are usually much smaller than formal charges.", "by_the_cell's_charge": {"+2": {"guest": 1.62, "nearest_neighbours": [{"element": "Te", "count": 6, "mean_charge": -0.54, "in_the_perfect_crystal": -0.34}]}, "+1": {"guest": 1.57, "nearest_neighbours": [{"element": "Te", "count": 6, "mean_charge": -0.56, "in_the_perfect_crystal": -0.34}]}, "0": {"guest": 1.53, "nearest_neighbours": [{"element": "Te", "count": 6, "mean_charge": -0.57, "in_the_perfect_crystal": -0.34}]}}}, "second_code": {"method": "Our DFT code repeated the stable states in r²SCAN+rVV10 as single points on VASP's structures and spins, with its own PAW files and its own energies of the elements. It then searched each for a lower electronic state, with the spin free and the atoms held. The structures, the band edges, any change in a larger supercell and any hydrogen-like estimate are taken from the first calculation, so those aren't checked.", "levels_above_valence_band": {"(+2/+1)": {"VASP_eV": 0.94, "dft_eV": 0.94, "difference_as_percent_of_the_gap": 0.5}}, "formation_energy_from_the_elements_in_mid_gap": {"VASP_eV": 0.5, "dft_eV": 0.45, "difference_as_percent": -9.4}, "search_by_charge": {"+2": "It found no state more than 0.05 eV lower.", "+1": "It found no state more than 0.05 eV lower.", "0": "It found no state more than 0.05 eV lower."}}}, "HSE06": {"method": {"name": "HSE06 supercell at one k-point, with the atoms relaxed from where r²SCAN+rVV10 left them after a search in PBEsol, and corrected for its size, with r²SCAN+rVV10's changes of energy in a larger supercell of 114 atoms at four k-points", "program": "Our DFT code, after the semilocal runs in VASP 6.6.1, with our own scripts for the search, the relaxations and the size correction", "known_error": "As it's run here, against 9 measured levels of interstitials (all in Si or Ge), this method was 0.13 eV off on average, or 12% of the gap (28% at worst), where guessing mid-gap is 26% off. Any that it didn't find in the gap (2) count as at its edge. That missed our pass mark, since it lacked over a fifth of the levels. It gave no value for 1 more. The tests of the method as it's run here weren't blind: the calculation, and our rules for which values count, were refined after results on those cases had been seen, though nothing was fitted to them."}, "values": {"host_band_gap_eV": 1.21, "stable_charges": [2, 1, 0], "further_charges_may_be_stable": true, "transition_levels": [{"charges": "+2/+1", "above_valence_band_eV": 0.83, "below_conduction_band_eV": 0.38, "doubt": "One of its states may have a widely spread carrier, so it is less sure"}, {"charges": "+1/0", "above_valence_band_eV": 1.04, "below_conduction_band_eV": 0.17, "doubt": "One of its states may have a widely spread carrier, so it is less sure"}]}}, "DD-RSH-CAM": {"method": {"name": "DD-RSH-CAM supercell at one k-point, with the atoms relaxed from where r²SCAN+rVV10 left them after a search in PBEsol, and corrected for its size, with r²SCAN+rVV10's changes of energy in a larger supercell of 114 atoms at four k-points", "program": "Our DFT code, after the semilocal runs in VASP 6.6.1, with our own scripts for the search, the relaxations and the size correction", "known_error": "As it's run here, against 9 measured levels of interstitials (all in Si or Ge), this method was 0.23 eV off on average, or 20% of the gap (54% at worst), and mostly too high, where guessing mid-gap is 26% off. Any that it didn't find in the gap (2) count as at its edge. That missed our pass mark, since it lacked over a fifth of the levels. It gave no value for 1 more. The tests of the method as it's run here weren't blind: the calculation, and our rules for which values count, were refined after results on those cases had been seen, though nothing was fitted to them."}, "values": {"host_band_gap_eV": 1.14, "stable_charges": [2, 1, 0], "further_charges_may_be_stable": true, "transition_levels": [{"charges": "+2/+1", "above_valence_band_eV": 0.75, "below_conduction_band_eV": 0.39, "doubt": "One of its states may have a widely spread carrier, so it is less sure"}, {"charges": "+1/0", "above_valence_band_eV": 0.97, "below_conduction_band_eV": 0.17, "doubt": "One of its states may have a widely spread carrier, so it is less sure"}]}}}, "agreement": "The functionals r²SCAN+rVV10, HSE06 and DD-RSH-CAM agree that this defect can turn positive (a donor level), and that it is stable at a charge of +2, +1 and 0. A level counts here however deep it is, and needn't dope the crystal. Further charges may be stable in each. Of the levels that can be compared, (+2/+1) differs most: r²SCAN+rVV10, HSE06 and DD-RSH-CAM put it 79%, 69% and 66% of the way up their gaps, and differ by 13% of the gap. Levels that aren't settled in r²SCAN+rVV10 are left out of this comparison, and may differ more. These results aren't independent: the hybrids start from r²SCAN+rVV10's structures and spins, or from each other's, and try no other charge, and r²SCAN+rVV10 takes HSE06's band edges.", "formation_energy_from_the_elements_in_mid_gap": {"about": "The guest comes from its element at 0 K, and any atom that it replaces returns to its own, so no compound limits their chemical potentials. The Fermi level is in the middle of HSE06's gap, and each method has its own lowest charge there. The elements have r²SCAN's structures and magnetic orders in each method, but for weak moments and moves worth under 0.05 eV, and any change that r²SCAN found in a larger supercell is added in each. Unless it's noted otherwise, the r²SCAN and rev-vdW-DF2 values are VASP's, shifted by our DFT code's difference from it on single points in r²SCAN. The HSE06 value comes from the same code and supercells as its levels, with no dispersion forces. The rev-vdW-DF2 value comes from single points in VASP on r²SCAN's structures and spins, at each charge within 0.5 eV of the lowest in r²SCAN. HSE06's and rev-vdW-DF2's formation energies haven't been checked against measurements.", "r²SCAN+rVV10": {"program": "VASP, shifted towards our DFT code", "charge": 2, "energy_eV": 0.45}, "HSE06": {"program": "our DFT code", "charge": 2, "energy_eV": 0.7, "by_charge_with_fermi_level_at_valence_band_top_eV": {"+2": -0.51, "+1": 0.33, "0": 1.36}}, "rev-vdW-DF2": {"program": "VASP, shifted towards our DFT code", "charge": 2, "energy_eV": 0.61}, "agreement": {"on_the_sign": "they agree", "spread_eV": 0.25, "spread_as_percent_of_the_mean_size": 43}}, "explaining_quantities": {"about": "These are for the first supercell, and the charges that came out stable, except those whose energy is only an estimate. Each functional relaxes from the last one's structure, and stops once it's predicted to gain under 8 meV more (16 in r²SCAN, after its first step), so distances may be a few hundredths of an Å off its own minimum, or still the last one's. One k-point can split bonds that should be equal, by as much as 6% for a soft centre in a narrow gap, and so a splitting of that size doesn't show a real distortion. A guest's move off its site may be false too. Orbitals are Kohn–Sham ones at the supercell's one k-point, which misses the band edges, and count from that functional's own valence-band top with no correction for the cell's charge, so they aren't transition levels. The nearest atoms needn't all be bonded.", "host_band_edges_on_r²SCAN+rVV10's_structure_with_the_mean_potentials_aligned": {"r²SCAN+rVV10": {"valence_band_top_eV": 0.0, "conduction_band_bottom_eV": 0.86}, "HSE06": {"valence_band_top_eV": -0.25, "conduction_band_bottom_eV": 0.94}}, "host_static_permittivity_in_r²SCAN_principal_values": [8.9, 20.4, 20.4], "r²SCAN+rVV10": {"moments_and_shares": "within VASP's atomic spheres", "by_charge": {"+2": {"nearest_atoms_Å": {"Te": [2.8, 2.8, 2.8, 2.8, 2.8, 2.81]}, "largest_move_of_a_host_atom_Å": 0.14, "the_cell's_moment_μB": 0, "highest_filled_orbital": {"eV": -0.04, "percent_on_the_guest": 0}, "lowest_empty_orbital": {"eV": 0.89, "percent_on_the_guest": 4}}, "+1": {"nearest_atoms_Å": {"Te": [2.8, 2.8, 2.8, 2.8, 2.81, 2.81]}, "largest_move_of_a_host_atom_Å": 0.14, "the_cell's_moment_μB": 1, "moment_on_the_guest_μB": 0.04, "highest_filled_orbital": {"eV": 0.81, "percent_on_the_guest": 4}, "lowest_empty_orbital": {"eV": 0.96, "percent_on_the_guest": 4}}, "0": {"nearest_atoms_Å": {"Te": [2.8, 2.8, 2.81, 2.81, 2.81, 2.81]}, "largest_move_of_a_host_atom_Å": 0.14, "the_cell's_moment_μB": 0, "highest_filled_orbital": {"eV": 0.87, "percent_on_the_guest": 4}, "lowest_empty_orbital": {"eV": 1.07, "percent_on_the_guest": 0}}}}, "HSE06": {"moments_and_shares": "Hirshfeld's and Voronoi's, in our DFT code", "by_charge": {"+2": {"nearest_atoms_Å": {"Te": [2.81, 2.81, 2.81, 2.81, 2.81, 2.81]}, "largest_move_of_a_host_atom_Å": 0.14, "the_cell's_moment_μB": 0, "highest_filled_orbital": {"eV": -0.06, "percent_on_the_guest": 0}, "lowest_empty_orbital": {"eV": 1.23, "percent_on_the_guest": 9}}, "+1": {"nearest_atoms_Å": {"Te": [2.81, 2.81, 2.81, 2.81, 2.82, 2.82]}, "largest_move_of_a_host_atom_Å": 0.13, "the_cell's_moment_μB": 1, "moment_on_the_guest_μB": 0.07, "highest_filled_orbital": {"eV": 0.92, "percent_on_the_guest": 10}, "lowest_empty_orbital": {"eV": 1.3, "percent_on_the_guest": 8}}, "0": {"no_atom_moved_in_this_functional": true, "nearest_atoms_Å": {"Te": [2.81, 2.81, 2.82, 2.82, 2.82, 2.83]}, "largest_move_of_a_host_atom_Å": 0.14, "the_cell's_moment_μB": 0, "highest_filled_orbital": {"eV": 1.0, "percent_on_the_guest": 9}, "lowest_empty_orbital": {"eV": 1.43, "percent_on_the_guest": 1}}}}, "DD-RSH-CAM": {"moments_and_shares": "Hirshfeld's and Voronoi's, in our DFT code", "by_charge": {"+2": {"no_atom_moved_in_this_functional": true, "nearest_atoms_Å": {"Te": [2.81, 2.81, 2.81, 2.82, 2.82, 2.82]}, "largest_move_of_a_host_atom_Å": 0.14, "the_cell's_moment_μB": 0, "highest_filled_orbital": {"eV": -0.03, "percent_on_the_guest": 0}, "lowest_empty_orbital": {"eV": 1.17, "percent_on_the_guest": 10}}, "+1": {"no_atom_moved_in_this_functional": true, "nearest_atoms_Å": {"Te": [2.81, 2.81, 2.82, 2.82, 2.82, 2.82]}, "largest_move_of_a_host_atom_Å": 0.14, "the_cell's_moment_μB": 1, "moment_on_the_guest_μB": 0.07, "highest_filled_orbital": {"eV": 0.82, "percent_on_the_guest": 10}, "lowest_empty_orbital": {"eV": 1.25, "percent_on_the_guest": 8}}, "0": {"no_atom_moved_in_this_functional": true, "nearest_atoms_Å": {"Te": [2.81, 2.81, 2.82, 2.82, 2.82, 2.82]}, "largest_move_of_a_host_atom_Å": 0.14, "the_cell's_moment_μB": 0, "highest_filled_orbital": {"eV": 0.91, "percent_on_the_guest": 9}, "lowest_empty_orbital": {"eV": 1.37, "percent_on_the_guest": 1}}}}}, "structure": {"host": {"relaxed_in": "r²SCAN+rVV10", "relaxed_by": "our DFT code", "cell": {"a": 3.542, "c": 14.181}, "sites": [["Mo", "2c", "1/3", "2/3", 0.25], ["Te", "4f", "1/3", "2/3", 0.6235]], "starting_structure": "a measured one from the Crystallography Open Database"}, "defect_in_r²SCAN+rVV10": {"supercell_vectors_Å": [[10.627, 0.0, 0.0], [5.313, 9.203, 0.0], [0.0, 0.0, 14.181]], "the_16_nearest_atoms_from_the_guest_by_charge_Å": {"+2": [["Te", 0.01, -2.07, 1.89], ["Te", 0.0, 2.07, -1.89], ["Te", -1.79, 1.05, 1.89], ["Te", -1.79, -1.04, -1.89], ["Te", 1.79, -1.04, -1.89], ["Te", 1.8, 1.04, 1.89], ["Mo", -1.79, -1.03, 3.64], ["Mo", 1.79, -1.03, 3.64], ["Mo", -1.78, 1.04, -3.64], ["Mo", 1.79, 1.03, -3.64], ["Mo", 0.01, -2.07, -3.64], ["Mo", 0.0, 2.07, 3.64], ["Te", -3.54, -2.04, 1.81], ["Te", 3.54, 2.04, -1.82], ["Te", -3.54, 2.04, -1.82], ["Te", 3.55, -2.04, 1.82]], "+1": [["Te", 0.0, -2.07, 1.88], ["Te", 0.0, 2.07, -1.88], ["Te", -1.79, 1.04, 1.88], ["Te", 1.8, -1.04, -1.88], ["Te", -1.8, -1.04, -1.88], ["Te", 1.8, 1.05, 1.88], ["Mo", -1.78, 1.03, -3.64], ["Mo", 1.79, -1.03, 3.64], ["Mo", 0.0, -2.06, -3.64], ["Mo", 0.0, 2.06, 3.64], ["Mo", -1.79, -1.03, 3.64], ["Mo", 1.79, 1.03, -3.64], ["Te", -3.54, 2.04, -1.82], ["Te", 3.54, -2.04, 1.82], ["Te", -3.54, -2.04, 1.82], ["Te", 3.55, 2.04, -1.82]], "0": [["Te", 0.0, -2.07, 1.88], ["Te", 0.01, 2.07, -1.88], ["Te", 1.8, -1.04, -1.88], ["Te", -1.8, 1.04, 1.88], ["Te", -1.8, -1.04, -1.88], ["Te", 1.81, 1.04, 1.88], ["Mo", 0.0, 2.06, 3.64], ["Mo", -1.78, 1.03, -3.64], ["Mo", 0.0, -2.06, -3.64], ["Mo", 1.79, -1.03, 3.64], ["Mo", -1.79, -1.02, 3.65], ["Mo", 1.79, 1.02, -3.65], ["Te", -3.54, 2.04, -1.82], ["Te", 3.54, -2.04, 1.82], ["Te", 0.0, -4.1, -1.82], ["Te", 0.0, 4.1, 1.82]]}}}, "notes": {"on all the methods": ["Charges from +2 to 0 were calculated, in a supercell of 54 atoms whose images lie 10.6 Å apart. There, at one mean-value k-point, away from Γ, VASP relaxed 45 defect structures with PBEsol, and then, with r²SCAN+rVV10, the best at each charge that the defect held. A relaxation stops, often at its first step in the second functional, once it is predicted to gain under 4 meV more in the first or 8 meV in the second (16 after its first step), and that gain is counted. One that runs out of steps may have up to 50 meV left. The size correction (after Kumagai and Oba) uses a static permittivity of 9 to 20 by axis. That correction takes the crystal as uniform, and served for the search's comparisons of sites, structures and spins in PBEsol and r²SCAN+rVV10, and for relaxation energies. For the formation energies and levels it was then replaced, in each functional and supercell, by a like correction for a Gaussian charge in a stack of dielectric slabs, one for each layer, with 0.5 Å of vacuum between them and the same overall permittivities. That includes a dipole across the nearest gap between layers, whose size was matched to the far atoms' potentials. None of the tests against measurements used the slabs. Of the structures in PBEsol, 36 began from random places, at charges of +2, +1 and 0. Where PBEsol left other forms near the best there, the lowest few were relaxed in r²SCAN+rVV10 too. That stage found no clearly lower state that is counted.", "Each layer's mean position in its plane was held, since in a supercell one defect can make whole layers slide, as it couldn't in a large crystal. No run was made at a negative charge, since the search stops where PBEsol shows no level of the defect's own for more electrons, so such a state isn't ruled out.", "Only its likeliest places and some random ones were calculated, so a lower one may have been missed.", "A guest that takes a host atom's site, and leaves that atom between the others, can count as this defect too, but the search often misses such forms. The values aren't compared with those of the two as separate defects, which may cost less.", "Only the nearest neighbours are listed, so longer bonds may be left out.", "Every value leaves out spin–orbit coupling, which in r²SCAN+rVV10 hardly changes the host's gap.", "The host was relaxed with its symmetry kept. On a coarser k-mesh that both codes took, VASP's gap with the supercell's PAW files differs from our DFT code's in HSE06 by −0.004 eV (−0.3%), and in DD-RSH-CAM by +0.008 eV (+0.7%).", "DD-RSH-CAM's share of exact exchange comes from the electronic permittivity in r²SCAN, and wasn't made self-consistent. Fitted to the screening in the random-phase approximation on r²SCAN's bands, its inverse range is 1.32 Å⁻¹.", "The search can still miss a lower structure. In 91 settled defects of a random sample, twelve further random starting structures at each charge that they held lowered the least energy at some Fermi level by over 0.1 eV in 11, in r²SCAN's first supercell. The median of those falls was 0.4 eV (17% of the gap), and the largest 1.9 eV. Counting unstable charges too, 27 of 424 states fell by over 0.1 eV. This record's values include no such further random structures.", "To scale any error here, 0.1 eV is 8.4% of this crystal's gap in HSE06. The tests and other runs of ours that the methods' notes cite mostly used earlier builds of the programs."], "on r²SCAN+rVV10": ["Aligned by the mean electrostatic potential, HSE06's valence-band top lies 0.25 eV below r²SCAN+rVV10's, and its conduction-band bottom 0.08 eV above r²SCAN+rVV10's, whose gap is 0.86 eV with the supercell's settings. Unless it is said below, a deep level stays put while those edges move, so its depth changes by that edge's shift.", "With r²SCAN+rVV10, VASP also relaxed the states that are stable or nearly so in a larger supercell, of 114 atoms whose images lie 15.4 Å apart, and corrected them likewise. That changed their energies by −0.01 eV at +2, −0.05 eV at +1 and −0.10 eV at 0. In that cell they and the perfect crystal were last relaxed with four k-points in place of one, which by itself changed their energies by up to 0.01 eV, except that a state with a trapped or a widely spread carrier kept one, and takes that change from a state without it. The results include those changes, while the structures and the relaxation that follows a capture are the first cell's. Any other charge takes the change of the nearest one that was repeated. Counting from the valence-band top, the first cell alone gave (+2/+1) at 0.97 eV; (+1/0) at 1.17 eV. Not all of that is settled.", "At a charge of +1 and 0 the electron has a wide orbital made of the band's own states, so that electron's energy is counted from the conduction-band bottom, and moves with it from r²SCAN to HSE06. It isn't clear whether one of its orbitals shifts with a band edge from r²SCAN to HSE06, which leaves its donor level and its acceptor level unsettled.", "At a charge of +2, it has 6 Te at 2.80 Å. At a charge of +1, with one unpaired electron and 57% of the atoms' spin on six Mo, it has 6 Te at 2.80 Å. At a charge of 0, it has 6 Te at 2.80 Å.", "From its element at 0 K, whatever else that would form, it costs 1.70 eV less.", "The following capture's numbers are only for information, and aren't settled, since a carrier has a wide orbital, which so small a cell confines. At a charge of +1 the defect can capture a hole from the valence-band top, which frees 0.94 eV. The atoms then move, by 0.8 amu^½ Å in mass-weighted distance, and give 0.03 eV to phonons, so the emission peaks at 0.91 eV. They relax too little within the cell for the phonons' energy to be told from noise, but by a classical estimate the band is 0.09 eV wide at half its height at 300 K. As it came, that energy is 20 meV, for a Huang–Rhys factor of 1.3, which is only for information. The two states' parabolas cross 7.8 eV up, which is the classical barrier to capture without light. Any error in HSE06's gap passes into these energies.", "These numbers aren't settled, and are only for information. Counted from the valence-band top, the runs put the level (+1/0) at 1.13 eV.", "The charge +1 is stable by only 0.09 eV, which is within this method's error, so it may not be stable at all.", "The chemical potentials rest on energies at 0 K in r²SCAN+rVV10, by our DFT code, of the elements, the host and any competing phases, each relaxed within its symmetry and searched for lower magnetic states in small cells. Those phases were picked from lists of known and predicted crystals by earlier calculations and learned potentials' estimates, so one may have been missed. Unmeasured cells that seem to be only the host with a little of the guest weren't counted."], "on HSE06": ["Our DFT code then relaxed the perfect cell and three of the defect's structures in HSE06, on the same lattice but without dispersion forces. The perfect cell's atoms moved by up to 0.02 Å, which gained 0.13 eV, and the defect's structures were given the same moves beforehand. The valence-band top and the gap of 1.21 eV are HSE06's by our DFT code for the crystal's own cell, whose atoms were relaxed likewise, but on a k-mesh and with its symmetry kept. That widened the gap by 0.02 eV.", "A carrier is widely spread in the hybrid. Such an electron's level is less sure.", "At each structure's end our DFT code searched for a lower electronic state, with the net spin free. The atoms were held in that search, so it can miss a state that is lower only once they have moved. At a charge of 0 that search didn't finish.", "With r²SCAN+rVV10, VASP also relaxed the states that are stable or nearly so in a larger supercell, of 114 atoms whose images lie 15.4 Å apart, and corrected them likewise. That changed their energies by −0.01 eV at +2, −0.05 eV at +1 and −0.10 eV at 0. In that cell they and the perfect crystal were last relaxed with four k-points in place of one, which by itself changed their energies by up to 0.01 eV, except that a state with a trapped or a widely spread carrier kept one, and takes that change from a state without it. HSE06 wasn't run in that cell, and its energies at those charges are given the same changes. Any other charge takes the change of the nearest one that was repeated.", "As the Fermi level rises through the gap, the defect's charge goes from +2 to +1, then 0. (+2/+1) lies 0.83 eV above the valence-band top and 0.38 eV below the conduction-band bottom. (+1/0) lies 1.04 eV above the valence-band top and 0.17 eV below the conduction-band bottom. No negative state was found to be stable in the gap.", "Counting from the valence-band top, the study from r²SCAN+rVV10's energies, in HSE06's gap of 1.19 eV on r²SCAN's structure, has (+2/+1) at 0.94 eV; (+1/0) at 1.13 eV. Not all of that study's levels are settled.", "At a charge of +2, it has 6 Te at 2.81 Å. At a charge of +1, with one unpaired electron and 60% of the atoms' spin on eight Mo, it has 6 Te at 2.81 Å. At a charge of 0, it has 6 Te at 2.82 Å.", "The defect's own relaxation in HSE06 gained 0.01 eV at +2, 0.00 eV at +1 and 0.00 eV at 0. At a charge of 0 a carrier has a wide orbital, which in so small a cell gains up to 0.09 eV too much by exchange with itself, so it may be bound that much less.", "The following capture's numbers are only for information, and aren't settled, since a carrier has a wide orbital, which so small a cell confines. At a charge of +1 the defect can capture a hole from the valence-band top, which frees 0.83 eV. The atoms then move, by 0.9 amu^½ Å in mass-weighted distance, and give 0.02 eV to phonons, so the emission peaks at 0.81 eV. They relax too little within the cell for the phonons' energy to be told from noise, but by a classical estimate the band is 0.08 eV wide at half its height at 300 K. As it came, that energy is 23 meV, for a Huang–Rhys factor of 0.9, which is only for information. The two states' parabolas cross 7.6 eV up, which is the classical barrier to capture without light. Any error in HSE06's gap passes into these energies.", "The charge +1 is stable by only 0.11 eV, which is within this method's error, so it may not be stable at all."], "on DD-RSH-CAM": ["Our DFT code then relaxed the perfect cell and three of the defect's structures in DD-RSH-CAM, on the same lattice but without dispersion forces. The perfect cell's atoms moved by up to 0.02 Å, which gained 0.09 eV, and the defect's structures were given the same moves beforehand. The valence-band top and the gap of 1.14 eV are DD-RSH-CAM's by our DFT code for the crystal's own cell, whose atoms were relaxed likewise, but on a k-mesh and with its symmetry kept. That widened the gap by 0.01 eV. DD-RSH-CAM's share of exact exchange falls from 100% at short range to 6% at long range, which is the inverse of the crystal's electronic permittivity, and is half way between at 0.4 Å. Where a band edge is made of d levels whose shell isn't full, DD-RSH-CAM's gap can be far too wide: by 1 to 3 eV in the monoxides from MnO to NiO (Liu et al., 2020, J. Phys.: Condens. Matter 32, 015502). In our tests it is 0.7 eV too wide in TiO₂, whose shell is empty, and in LiCoO₂, whose cobalt has no moment, it is 6.5 eV where HSE06 gives 4.2.", "A carrier is widely spread in the hybrid. Such an electron's level is less sure.", "At each structure's end our DFT code searched for a lower electronic state, with the net spin free. The atoms were held in that search, so it can miss a state that is lower only once they have moved. At a charge of 0 that search didn't finish.", "With r²SCAN+rVV10, VASP also relaxed the states that are stable or nearly so in a larger supercell, of 114 atoms whose images lie 15.4 Å apart, and corrected them likewise. That changed their energies by −0.01 eV at +2, −0.05 eV at +1 and −0.10 eV at 0. In that cell they and the perfect crystal were last relaxed with four k-points in place of one, which by itself changed their energies by up to 0.01 eV, except that a state with a trapped or a widely spread carrier kept one, and takes that change from a state without it. DD-RSH-CAM wasn't run in that cell, and its energies at those charges are given the same changes. Any other charge takes the change of the nearest one that was repeated.", "As the Fermi level rises through the gap, the defect's charge goes from +2 to +1, then 0. (+2/+1) lies 0.75 eV above the valence-band top and 0.39 eV below the conduction-band bottom. (+1/0) lies 0.97 eV above the valence-band top and 0.17 eV below the conduction-band bottom. No negative state was found to be stable in the gap.", "Counting from the valence-band top, the study from r²SCAN+rVV10's energies, in HSE06's gap of 1.2 eV, has (+2/+1) at 0.94 eV; (+1/0) at 1.13 eV. That puts (+2/+1) 0.25 eV and (+1/0) 0.06 eV below HSE06's conduction-band bottom. Not all of that study's levels are settled.", "At a charge of +2, it has 6 Te at 2.81 Å. At a charge of +1, with one unpaired electron and 63% of the atoms' spin on eight Mo, it has 6 Te at 2.82 Å. At a charge of 0, it has 6 Te at 2.82 Å.", "The defect's own relaxation in DD-RSH-CAM gained 0.00 eV at +2, 0.00 eV at +1 and 0.00 eV at 0. At a charge of +1 and 0 a carrier has a wide orbital, which in so small a cell gains up to 0.11 eV too much by exchange with itself, so it may be bound that much less.", "The following capture's numbers are only for information, and aren't settled, since a carrier has a wide orbital, which so small a cell confines. At a charge of +1 the defect can capture a hole from the valence-band top, which frees 0.75 eV. The atoms then move, by 0.8 amu^½ Å in mass-weighted distance, and give 0.02 eV to phonons, so the emission peaks at 0.73 eV. They relax too little within the cell for the phonons' energy to be told from noise, but by a classical estimate the band is 0.08 eV wide at half its height at 300 K. As it came, that energy is 25 meV, for a Huang–Rhys factor of 1.0, which is only for information. The two states' parabolas cross 5.4 eV up, which is the classical barrier to capture without light. Any error in DD-RSH-CAM's gap passes into these energies.", "The charge +1 is stable by only 0.11 eV, which is within this method's error, so it may not be stable at all."]}, "run_times": ["HSE06 single point, with a search for lower states, in our DFT code, 2 runs (54 to 55 atoms): 141 to 1,432 s each on 8 vCPUs (AMD EPYC, Intel Xeon).", "HSE06 relaxation, with a search for lower states, in our DFT code, 4 runs (54 to 55 atoms): 411 to 5,547 s each on 8 vCPUs (AMD EPYC, Intel Xeon).", "HSE06 band edges of the host in our DFT code (6 atoms): 5 s on 16 vCPUs (AMD EPYC).", "HSE06 relaxation of the host's own cell in our DFT code (6 atoms): 12 s on 8 vCPUs (AMD EPYC).", "HSE06 band edges of the host in our DFT code (6 atoms): 23 s on 8 vCPUs (Intel Xeon).", "DD-RSH-CAM single point, with a search for lower states, in our DFT code, 2 runs (54 to 55 atoms): 210 to 838 s each on 8 vCPUs (AMD EPYC, Intel Xeon).", "DD-RSH-CAM relaxation, with a search for lower states, in our DFT code, 4 runs (54 to 55 atoms): 408 to 6,527 s each on 8 vCPUs (AMD EPYC, Intel Xeon).", "DD-RSH-CAM band edges of the host in our DFT code (6 atoms): 8 s on 16 vCPUs (AMD EPYC).", "DD-RSH-CAM relaxation of the host's own cell in our DFT code (6 atoms): 12 s on 8 vCPUs (AMD EPYC).", "DD-RSH-CAM band edges of the host in our DFT code (6 atoms): 22 s on 8 vCPUs (Intel Xeon).", "HSE06 single point of a reference in our DFT code (2 atoms): 17 s on 8 vCPUs (AMD EPYC).", "r²SCAN+rVV10 single point, with a search for lower states, in our DFT code, 4 runs (54 to 55 atoms): 153 to 716 s each on 8 vCPUs (AMD EPYC, Intel Xeon).", "r²SCAN+rVV10 single point of a reference in our DFT code (2 atoms): 5 s on 8 vCPUs (Intel Xeon)."]}